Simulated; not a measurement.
{"formula": "MgAl8", "space_group": "I4/mmm", "property": "optical response and colour of a metal", "method": {"name": "r²SCAN", "program": "dft", "known_error": "In our tests on 21 metals, its reflectance near 633 nm missed the measured one by 4 percentage points in the median, but by 19 to 28 in copper, TiN and AuAl₂, and in an earlier test by 38 in VN."}, "notes": ["The spectrum is that of independent particles, without local fields or spin–orbit coupling. The free electrons' damping isn't calculated, but taken as 0.1 eV. The transitions between bands are smeared by 0.1 eV, and their lifetimes, which would smooth peaks and dips, are left out.", "A reflectance is a flat surface's at normal incidence, and the colour is that of its mirror reflection in daylight. They and ε are means over polarisations. The film is free-standing and has that mean ε, and the sunlight is AM1.5G. The sphere is far smaller than the wavelength, and a value for a range is a mean over photon energy. The dip is the lowest clear local minimum from 390 to 750 nm, and its place is only rough.", "The lowest plasmon is taken as the first energy at which ε₁ rises through zero with an ε₂ under 2, or under 5 if that zero is sharp. The strongest peak of energy loss can lie far higher. Over 8 eV ε₁ often grazes zero, so the plasmon can be many eV wide, and another zero could have counted. Its energy hasn't been tested against measurement."], "structure": {"cell": {"a": 8.591, "c": 4.031}, "sites": [["Mg", "2a", 0, 0, 0], ["Al", "8h", 0.3305, 0.3305, 0], ["Al", "8i", 0.3355, 0, 0]], "relaxed_in": "r²SCAN", "starting_structure": "a calculated one from the Alexandria database"}, "values": {"unscreened_plasma_energy_of_free_electrons_eV": 10.41, "polarisation_of_plasmon_and_onset": "none, as they are those of the mean ε", "lowest_plasmon_eV": 15.47, "interband_onset_eV": null, "reflectance_percent": {"450 nm": 90, "550 nm": 89, "633 nm": 88, "650 nm": 87}, "permittivity_at_633_nm": {"ε1": -54, "ε2": 33}, "dip_in_reflectance": {"wavelength_nm": 720, "reflectance_percent": 81}, "interband_ε2": {"0.5 eV": 138, "0.75 eV": 90, "1 eV": 48, "1.25 eV": 30, "1.5 eV": 31, "2 eV": 28, "3 eV": 7.1, "5 eV": 1.4}, "plasmonic_quality_−ε1/ε2_at_633_nm": 1.7, "colour_CIELAB": {"L*": 96, "a*": 0, "b*": 0, "C*": 1}, "sunlight_absorbed_by_an_opaque_piece_percent": 10, "daylight_through_a_10_nm_film_percent": 8, "width_of_hyperbolic_range_eV": 0.0, "absorption_of_a_small_sphere_in_water_um2_per_um3": {"400 to 700 nm": 3.1, "700 to 1350 nm": 1.1}, "mean_interband_ε2_from_800_to_2500_nm": 60}, "ground_state": {"method": "r²SCAN", "program": "dft", "energy_above_hull_meV_per_atom": 24, "magnetic_order": "none"}, "notes_on_the_results": {"notes": ["The free electrons' plasma energy is 10.41 eV (10.4 across c and 10.5 along c). With the transitions between bands, the lowest plasmon lies at 15.47 eV, where the mean ε₁ rises through zero and ε₂, with the free electrons' part, is 0.04.", "Up to 8 eV, the mean ε₂ of the transitions between bands has a local peak of 45 at 1.8 eV. It is already over 1 at 0.3 eV, the lowest energy that is looked at, so no onset is given. A clear window, in which it stays under 1 just above the plasmon, is looked for only where the plasmon lies under 5 eV.", "Between 0.5 and 5 eV, a small sphere of it in water absorbs with its most prominent peak at 1.72 eV, where its cross-section for each volume is 2.6 μm² per μm³ and ε is −27 + 40i for the polarisation that absorbs most. By 5 eV that cross-section has risen further, to 27. The sphere's plasmon needs ε₁ near −3.5 and a small ε₂."]}, "run_times": {"this_property": ["r²SCAN single point with independent-particle optics (9 atoms, 375 k-points, 65 bands, k·p interpolation between the k-points): 78 s on 4 vCPUs (AMD EPYC)."]}}